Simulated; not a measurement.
{"property": "migration barrier, by several methods", "host": "AlN", "host_structure": "wurtzite", "defect": "interstitial S", "charge": -2, "unpaired_electrons": 0, "definition": "The highest point of the lowest path that was found on which the guest can travel without end in at least one direction, counted from the defect's lowest form (a form is a relaxed local minimum), at a fixed charge and spin. As for diffusion in equilibrium, the path needn't pass through that form, though a guest that starts there has to get out of it first. The guest may take a host atom's site while that atom stays beside it (within 3.3 Å for the lowest form, unless the path has a lower one, and about 4.7 Å on the way, or 0.3 Å more in the larger cell). It leaves out the energy to form the defect, and any trapping at others. That path is r²SCAN's, for travel within the (0 0 1) plane. A rough first look in r²SCAN tried the charges +2, 0 and −2. This one was taken as the lowest of those over part of the gap. It needn't be the stable one at a given Fermi level.", "in_every_method": "The structures are r²SCAN's, in fixed supercells on the host's r²SCAN lattice, and the other methods' values are at those. A method shares the doubts of those that it builds on. There is no zero-point, thermal or spin–orbit term, and the two functionals have no added dispersion term. The values are for supercells with no spin polarisation, and a state with opposite moments on two parts of the defect can be lower. A charged cell has a uniform background, and no correction, which would nearly cancel in a barrier.", "check_against_measurements": "Only the two functionals were set against measurements of anything like this defect. The search can miss a lower form or path, which no later method would mend, and a measured barrier can include trapping or be along a harder direction.", "methods": [{"method": "r²SCAN", "program": "dft", "how": "Plane-wave PAW DFT, on the host's r²SCAN lattice, with the supercell fixed and all atoms free. Forms were relaxed from many starts and joined by climbing-image elastic bands, in r²SCAN at 420 eV, in 96 sites with one mean-value k-point. The search then went on from its low forms and hops in 300 sites with the Γ point. In all it took 112 relaxations and 86 bands in r²SCAN. r²SCAN's barrier is from single points on the deciding structures, at 520 eV with one mean-value k-point. Those runs were made earlier, and aren't among the times below.", "known_error": "It missed 10 loosely measured barriers of interstitials, most in nitrides, by 0.43 eV on average (at worst 1.15 too low).", "doubts": ["Some of these results are doubtful; see the notes after them."], "barrier_eV": 1.05, "notes_on_the_results": {"doubts": ["r²SCAN's barrier changed by +0.35 eV from the smaller supercell to the larger, so it may not be converged in the cell's size."]}}, {"method": "HSE06", "program": "dft", "how": "r²SCAN's value, plus the change from r²SCAN to HSE06 in self-consistent single points, in 96 sites at 520 eV with one mean-value k-point.", "known_error": "With its own structures it did about as well as r²SCAN on those.", "doubts": ["Some of these results are doubtful; see the notes after them."], "barrier_eV": 1.03, "notes_on_the_results": {"doubts": ["r²SCAN's value in the smaller cell, where this and the later corrections are taken, differs from the larger cell's by 0.38 eV."]}}, {"method": "RPA+ on r²SCAN's orbitals", "program": "dft", "how": "r²SCAN's value, plus the change from r²SCAN to exact exchange with random-phase correlation and a local short-range correction, evaluated once on r²SCAN's orbitals. That is for the whole cell of 96 sites at 500 eV, without the cores' correlation, at the one k-point (½, ½, 0).", "known_error": "It wasn't checked on this sort of defect, and was no nearer than r²SCAN to other guests' measured barriers. Another k-point moved its change by up to 0.24 eV in a test with a small gap, and by 0.03 or less in four others.", "barrier_eV": 1.19, "each_run_with_its_scf": ["8.5 minutes on 32 vCPUs, with 18 GiB", "9.6 minutes on 32 vCPUs, with 17 GiB"]}, {"method": "RPA+ on HSE06's orbitals", "program": "dft", "how": "HSE06's value, plus the change from HSE06 to exact exchange with random-phase correlation and a local short-range correction, evaluated once on HSE06's orbitals. That is for the whole cell of 96 sites at 500 eV, without the cores' correlation, at the one k-point (½, ½, 0).", "known_error": "It wasn't checked on this sort of defect, and was no nearer than r²SCAN to other guests' measured barriers. Other k-points moved its change by up to 0.05 eV in five hops in Si and Ge.", "barrier_eV": 1.18, "each_run_with_its_scf": ["9.9 minutes on 32 vCPUs, with 24 GiB", "15.2 minutes on 32 vCPUs, with 24 GiB"]}, {"method": "CCSD(T) embedded in RPA+", "program": "dft", "how": "The value in RPA+ on HSE06's orbitals, plus the change when coupled cluster with singles, doubles and perturbative triples replaces it for 56 electrons on and around 1 S, 6 N and 10 Al, in the same cell and at the same k-point. It keeps about 8 to 11 virtual natural orbitals for each occupied one, with an MP2 correction for more. The rest of the crystal stays in RPA+.", "known_error": "It wasn't checked on this sort of defect, and was no nearer than r²SCAN to other guests' measured barriers. A larger region or more virtual orbitals moved it by up to 0.03 eV in five simple closed-shell hops.", "barrier_eV": 1.16, "each_run_with_its_scf_and_rpa": ["28.1 minutes on 32 vCPUs, with 40 GiB", "28.1 minutes on 32 vCPUs, with 40 GiB"]}], "warnings_in_those_runs": {"correlation_precision": "With these settings, the correlated method runs partly below double precision."}, "structures": {"about": "r²SCAN's places in the smaller cell, in Å, of the atoms near the change, at the minimum and then at the saddle, where like atoms are paired by nearness. The saddle needn't lie beside the minimum, so the arrows needn't show a single hop, and an atom's periodic image may be nearer to the guest than the place that is shown. A star marks CCSD(T)'s region.", "unit_cell_ang": [[3.107, 0.0, 0.0], [-1.553, 2.69, 0.0], [0.0, 0.0, 4.978]], "supercell_ang": [[0.0, 0.0, 9.957], [0.0, 10.762, 0.0], [-9.32, 5.381, 0.0]], "atoms": ["S* 0.00 0.00 0.00 → 0.32 -1.06 -0.75", "N* 1.58 0.91 2.01 → 0.07 0.19 1.32", "Al* 0.20 1.96 1.11 → 0.08 1.94 1.05", "Al* 0.23 0.13 3.22 → 0.03 0.12 3.17", "Al* -1.70 -0.98 0.94 → -1.40 -0.88 0.93", "Al* 1.80 -0.81 1.11 → 1.61 -0.84 1.05", "Al* 3.04 1.75 0.98 → 3.15 1.83 0.81", "Al* 1.66 2.59 3.25 → 1.69 2.81 3.38", "Al* 3.07 0.15 3.25 → 3.28 0.10 3.30", "Al* 0.07 0.04 -2.23 → 0.12 0.00 -2.59", "Al* 1.63 -2.62 -1.63 → 1.54 -2.51 -2.00", "N* -0.19 2.04 3.00 → 0.08 2.07 3.00", "N* 1.67 -1.18 3.00 → 1.72 -0.86 3.09", "N* 3.45 1.99 2.87 → 3.18 1.87 2.71", "Al* -1.50 -2.64 -1.64 → -1.42 -2.57 -1.64", "N* -1.45 -0.83 2.78 → -1.59 -0.93 2.92", "N* 1.67 -0.89 -2.39 → 1.87 -0.84 -2.79", "N -1.55 -0.90 -2.37 → -1.64 -0.88 -2.54", "N 1.62 2.83 0.17 → 1.60 2.74 0.26", "N 3.26 -0.01 0.17 → 3.16 0.01 0.26", "N 1.65 -2.62 0.28 → 1.67 -2.72 0.90", "N -1.53 -2.69 0.26 → -1.55 -2.74 0.33", "N 0.06 -3.54 -2.20 → 0.05 -3.60 -2.34", "Al 0.09 -3.53 0.85 → 0.04 -3.58 0.93", "N 0.06 1.90 -2.39 → 0.08 1.87 -2.39", "N -3.10 0.03 0.26 → -2.97 0.00 0.24", "N -1.45 2.74 0.28 → -1.45 2.73 0.26", "Al 3.17 0.03 -1.69 → 3.14 0.01 -1.71"]}, "run_times": ["r²SCAN single point, in the DFT code, 2 runs (97 atoms): 5 s each on 16 vCPUs (AMD EPYC).", "HSE06 single point, in the DFT code, 2 runs (97 atoms): 35 to 36 s each on 16 vCPUs (AMD EPYC).", "RPA+ single point on r²SCAN's orbitals, in the DFT code, 2 runs (97 atoms): 510 to 577 s each on 32 vCPUs (AMD EPYC).", "RPA+ single point on HSE06's orbitals, in the DFT code, 2 runs (97 atoms): 596 to 914 s each on 32 vCPUs (AMD EPYC).", "CCSD(T) within RPA+ single point on HSE06's orbitals, in the DFT code, 2 runs (97 atoms): 1,687 to 1,688 s each on 32 vCPUs (AMD EPYC)."]}